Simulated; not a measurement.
{"formula": "Ca2In2O5", "space_group": "Ima2", "property": "relaxed structure and formation energy", "method": {"name": "r²SCAN", "program": "dft", "known_error": "On oxides and halides in our tests, it missed measured formation enthalpies by 0.07 eV per atom and volumes by 1% on average. Its competing phases and elements may have used any of our builds. Put on one zero, their energies agreed within 0.13 meV per atom in nine of ten, but about one magnetic run in fifty ended in another state."}, "notes": ["A learned potential took the relaxation's first steps, and DFT finished it. No distortion of lower symmetry was looked for, except any that an order of spins or orbitals brings, so the crystal may be unstable against one.", "The hull is built from a list of measured and predicted phases of these elements, in the same method. Most of those were relaxed by a learned potential and then loosely by DFT, which in a few left the potential's cell as it was.", "A label such as In1 counts that element's sites, in the structure's order.", "The formation energy is relative to fcc Ca, tetragonal In and O₂ molecules.", "The gap of an oxide of Zn, Cd, In or tetravalent Sn in r²SCAN is often half the real one."], "caution": "Some of these results are doubtful; see the notes after them.", "structure": {"cell": {"a": 15.039, "b": 5.889, "c": 5.76}, "sites": [["Ca", "8c", 0.1103, 0.0164, 0], ["In", "4a", 0, 0, 0.4731], ["In", "4b", 0.25, 0.547, 0.0196], ["O", "4b", 0.25, 0.619, 0.38], ["O", "8c", 0.0335, 0.7393, 0.2292], ["O", "8c", 0.1395, 0.1137, 0.4018]], "relaxed_in": "r²SCAN", "before_relaxation": {"source": "a guess, made by putting other elements into another crystal's structure, and relaxing or resizing it with learned potentials", "space_group": "Ima2", "cell": {"a": 15.092, "b": 5.869, "c": 5.767}, "sites": [["Ca", "8c", 0.1098, 0.0158, 0], ["In", "4a", 0, 0, 0.4724], ["In", "4b", 0.25, 0.5466, 0.0221], ["O", "4b", 0.25, 0.6175, 0.3824], ["O", "8c", 0.0328, 0.7404, 0.2272], ["O", "8c", 0.1394, 0.1124, 0.4035]]}}, "values": {"formation_energy_eV_per_atom": -2.375, "energy_above_hull_meV_per_atom": 101, "cohesive_energy_eV_per_atom": 4.95, "band_gap_eV": 1.52, "gap_is_direct": true, "least_direct_gap_eV": 1.52, "density_g_per_cm3": 5.08, "volume_Å3_per_atom": 14.17, "magnetic_order": "none", "dimensions_of_bonding": 3, "is_polar": true, "nearest_neighbours_Å": {"In–O": 2.03, "Ca–O": 2.29}, "neighbours": {"Ca": "7 O (5 at 2.29 to 2.46 and 2 at 2.91 to 2.97 Å) [1 more O at 3.52 Å]", "In1": "6 O (2 at 2.10, 2 at 2.14 and 2 at 2.24 Å) [InO₆ octahedron, angles 83 to 99°]", "In2": "4 O (2 at 2.03 and 2 at 2.12 Å) [InO₄ tetrahedron, angles 101 to 115°]", "O1": "2 In at 2.12 Å (124° apart) and 2 Ca at 2.35 Å", "O2": "2 In at 2.10 and 2.14 Å (152° apart) and 4 Ca (2 at 2.40 to 2.46 and 2 at 2.91 to 2.97 Å)", "O3": "2 In at 2.03 and 2.24 Å and 2 Ca at 2.29 and 2.42 Å"}, "shortest_distances_of_other_pairs_Å": {"Ca–In": 3.19, "Ca–Ca": 3.32, "In–In": 3.74}, "lowest_mixture_of_other_formulas": [{"formula": "CaIn2O4", "space_group": "Pnma", "share_of_atoms": 0.778, "formation_energy_eV_per_atom": -2.264, "structure_is_by_analogy": true}, {"formula": "CaO", "space_group": "Fm-3m", "share_of_atoms": 0.222, "formation_energy_eV_per_atom": -3.219, "structure_is_from": "the Materials Project"}], "energy_above_that_mixture_meV_per_atom": 101}, "notes_on_the_results": {"notes": ["In a separate calculation of its elastic constants at 0 K, a strain lowered the structure's energy, so it came out mechanically unstable. These values are for it undistorted.", "Through its 7 O, Ca shares faces with 1 Ca and 2 In, edges with 2 Ca and 2 In, and corners with 7 Ca and 4 In. Through its 6 O, In1 shares faces with 4 Ca, edges with 4 Ca, and corners with 6 In (In–O–In 124 to 152°). Through its 4 O, In2 shares corners with 8 Ca and 4 In (In–O–In 124°).", "Another structure of this formula, one from the Materials Project in space group Pnma, lies 31 meV per atom below the crystal. That structure has a formation energy of −2.407 eV per atom and 14.2 Å³ per atom, and is listed with 36 atoms in its primitive cell. On its own mesh of k-points, that structure's gap is 1.8 eV in r²SCAN.", "The relaxed crystal is itself among the listed phases, one built by analogy with a form of Ba₂In₂O₅.", "No moments survive from a start with parallel spins.", "The band gap is direct, at Γ."]}, "run_times": {"relaxation_and_ground_state": ["The learned potential PET-MAD, first guess at the structure, which DFT may not use (18 atoms): 11 s on 4 vCPUs (AMD EPYC).", "r²SCAN single point, 2 runs (18 atoms): 33 s (147 k-points) and 40 s (32 k-points, spin-polarised) on 4 vCPUs (Intel Xeon).", "r²SCAN relaxation (18 atoms, 32 k-points, 5 steps): 27 s on 4 vCPUs (Intel Xeon).", "r²SCAN single point with band energies (18 atoms, 32 k-points, bands at 60 k-points): 8 s on 16 vCPUs (Intel Xeon).", "r²SCAN single point with band energies (18 atoms, 32 k-points, bands at 4 k-points): 22 s on 4 vCPUs (Intel Xeon).", "Together these used 11 vCPU-minutes."]}}